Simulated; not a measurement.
{"material": "amorphous SiO₂/largely crystalline HfO₂ with an oxide layer of 50% Al and 50% Ca, at 3.6×10¹⁴ cations/cm²", "family": "thinner and thicker dipole layers between amorphous silica and largely crystalline hafnia", "design": {"dopant": "Al", "codopant": "Ca", "share": 50, "cations": 4}, "added_cations_1e14_per_cm2": {"Al": 1.81, "Ca": 1.81}, "method": "Learned potentials made this structure. NEP89 quenched the two films, and PET-MAD relaxed them, and then, with every mass set to 25 u, melted the middle of the stack at 5000 K, held it at 3200 K for 4.5 ps, cooled it to 1400 K in 9 ps and then to 100 K, and relaxed it. r²SCAN at 500 eV (PAW, Γ point, dipole correction) then relaxed it for up to 12 steps, towards 0.12 eV/Å. Atoms tagged 0 stayed where the potentials put them, and those tagged 2 moved as one body. The undoped stacks' and crystalline oxides' values were calculated beforehand in the DFT code, with the same PAW files. A threshold shift is the vacuum step of a blank, which is the same stack with a layer of HfO₂, less this stack's. The blank's layer has as many cations as this one. What HSE06 adds to the blank is taken from a blank with eight. No cell was tested for whether bonds still join the silica to the hafnia.", "check_against_measurements": "At this dose the method failed its check. With La, Al and Y, mean shifts from the blank were 0.165 V off, where predicting no shift gives 0.166, though the three came out in the measured order. From the stack with no layer, which wasn't the check's zero, they were 0.05 V off. The measured values were interpolated or scaled from other doses, and the other elements and quantities are unchecked at this one. Measured with Al alone, in other stacks: +40 mV for each 10¹⁴/cm² (Suarez-Segovia et al., IEEE Electron Device Letters), and +0.12 V for 0.56 nm of its oxide (Zheng et al., IEEE Transactions on Electron Devices, 2022). No measured shift was compared for Ca.", "limits": "There is no silicon channel, gate metal or fixed charge, and the layer was put at the interface by hand. The potentials have no explicit long-range electrostatics. PET-MAD's energies favour large dipoles more than r²SCAN's do, so it probably exaggerates differences between layers. The slab's free faces can set its gap. The melt's height is fixed by an assumed volume for each oxide, which the added thickness mostly repeats.", "note": "This is one small glass. Its step scatters from glass to glass by 0.6 to 1.2 V, depending on the layer, so only the mean of many is a prediction. A state's shares are as the DFT code divides it among the atoms, and another division would give other shares.", "zero_of_the_shifts": "The blank only adds HfO₂ to HfO₂, which should shift nothing, yet its vacuum step lies 0.21 ± 0.05 V from that of the stack with no layer, for an unknown cause. So the zero of these shifts is unsure by about that much, and those from the blank were mostly more negative than the measured ones.", "threshold_shift_of_all_cells_V": {"mean": -0.305, "standard_error": 0.076, "cells": 128, "mean_from_the_stack_with_no_layer": -0.091}, "r2SCAN": {"vacuum_step_hafnia_less_silica_eV": -1.511, "slab_gap_eV": 4.17, "highest_filled_state_shares": {"Si": 0.05, "O": 0.94, "Hf": 0.0, "Ca": 0.01, "Al": 0.0}, "lowest_empty_state_shares": {"Si": 0.0, "O": 0.41, "Hf": 0.59, "Ca": 0.0, "Al": 0.0}, "threshold_shift_V": -0.067, "largest_force_left_eV_per_angstrom": 0.082, "dopants": {"Al": {"effective_coordination_number": 3.93, "oxygen_bond_angstrom": 1.779, "share_of_its_oxygens_on_Si": 0.62, "share_of_its_oxygens_on_Hf": 0.5}, "Ca": {"effective_coordination_number": 4.89, "oxygen_bond_angstrom": 2.366, "share_of_its_oxygens_on_Si": 0.83, "share_of_its_oxygens_on_Hf": 0.33}}, "Si_O_Si_bridges": 43, "oxygens_on_one_Si": 10, "O_O_bonds": 0}, "structure_from_the_learned_potentials": {"cell_angstrom": [10.5, 10.5, 27.0], "elements": "Si O O O O Si O Si O O O O O O O O Si O O O O Si Si O Si Si Si Si O O O O O O O O O Si O O O Si Si O O O Si O Si Si Si Si O O Si O O O O O O O Si Si O O Si Si O Si O O O O O O O Hf O O O O O O Hf Hf Hf Hf Hf Hf Hf O O Hf Hf Hf Hf Hf Hf Hf Hf Hf Hf O O O O O Hf O O O Hf O O Hf O O O O O O O O O O O O O Hf O O Hf O O O O O Hf O O O O O O Ca O Al O Ca O Al O", "tags": "000001100110010111111111100010001000000110111110011101001001010011111110221112121112121112222121111112212212211121221112221222122211222211122112111111111", "positions_angstrom": [[9.438, 1.567, 7.16], [3.667, 6.087, 7.32], [10.252, 8.343, 5.54], [7.912, 2.169, 7.313], [0.241, 3.894, 8.442], [0.906, 6.117, 11.96], [5.946, 0.382, 11.267], [0.986, 3.529, 7.068], [6.335, 0.138, 7.075], [6.191, 5.695, 11.495], [5.204, 9.759, 13.58], [3.45, 8.221, 8.843], [4.907, 9.695, 5.183], [0.137, 3.445, 16.296], [9.073, 8.654, 8.039], [0.429, 6.145, 16.147], [1.594, 9.057, 12.61], [9.437, 3.459, 10.321], [6.616, 5.584, 16.09], [0.782, 5.513, 10.452], [1.954, 5.093, 12.784], [6.142, 7.012, 10.581], [9.282, 9.714, 11.641], [1.796, 7.545, 11.93], [10.119, 4.838, 9.558], [6.342, 1.71, 7.43], [2.511, 9.424, 8.253], [1.383, 8.343, 5.743], [2.901, 2.531, 12.522], [2.467, 2.821, 7.191], [5.47, 8.047, 7.123], [5.261, 2.635, 6.614], [2.396, 10.281, 11.892], [9.355, 0.16, 6.38], [1.267, 4.969, 6.394], [10.402, 2.577, 6.304], [9.43, 6.233, 8.78], [3.481, 10.419, 5.595], [10.253, 1.352, 8.554], [1.969, 10.339, 9.424], [5.222, 6.494, 9.365], [2.72, 5.62, 6.073], [6.041, 4.355, 12.388], [10.03, 6.231, 12.67], [6.028, 1.891, 9.035], [5.552, 8.209, 11.529], [1.698, 3.429, 13.153], [7.583, 8.795, 5.795], [6.082, 9.27, 6.26], [5.428, 1.723, 10.531], [6.137, 9.613, 12.258], [8.963, 7.71, 9.325], [2.229, 6.995, 5.31], [3.827, 1.517, 10.325], [9.071, 9.065, 6.451], [2.196, 9.582, 5.024], [7.516, 3.3, 16.347], [1.453, 8.596, 7.349], [3.56, 4.339, 5.407], [7.471, 7.524, 9.888], [3.37, 10.364, 7.235], [9.658, 8.569, 10.517], [4.518, 7.212, 8.132], [3.714, 2.834, 6.094], [9.324, 0.725, 10.976], [0.02, 9.488, 12.714], [10.112, 1.911, 10.128], [6.997, 6.01, 14.552], [5.94, 3.014, 11.469], [2.383, 0.858, 10.651], [0.172, 3.106, 13.162], [3.457, 1.497, 5.164], [0.312, 9.795, 19.949], [3.816, 2.021, 20.157], [3.93, 3.13, 16.638], [0.292, 0.947, 16.302], [5.762, 7.024, 14.348], [7.315, 0.548, 21.538], [5.696, 3.375, 18.305], [7.311, 9.794, 19.951], [8.467, 6.639, 14.774], [5.488, 5.944, 18.169], [7.212, 4.689, 13.546], [5.563, 6.955, 21.969], [7.246, 4.687, 17.865], [3.814, 0.547, 21.536], [9.103, 2.022, 16.807], [7.315, 9.925, 17.803], [2.037, 7.307, 16.662], [2.063, 8.386, 20.433], [9.064, 3.139, 20.453], [9.062, 4.513, 21.922], [2.065, 1.698, 21.973], [9.215, 7.462, 16.482], [5.564, 8.385, 20.433], [0.356, 10.06, 17.836], [2.004, 2.192, 16.488], [5.808, 2.145, 16.4], [5.477, 7.295, 16.626], [3.813, 4.725, 17.85], [3.774, 10.068, 17.782], [7.313, 5.805, 21.548], [3.813, 5.806, 21.547], [4.673, 4.5, 13.241], [9.063, 6.954, 21.968], [5.562, 9.76, 21.9], [5.485, 8.649, 18.275], [2.061, 4.513, 21.922], [5.564, 3.137, 20.454], [3.933, 8.693, 16.154], [8.957, 5.912, 17.759], [2.119, 0.712, 18.056], [0.313, 5.804, 21.546], [3.696, 6.143, 16.225], [3.811, 4.545, 19.968], [0.314, 0.548, 21.536], [9.096, 0.632, 18.238], [5.483, 0.619, 17.751], [0.374, 8.658, 16.336], [0.312, 4.546, 19.967], [5.563, 4.513, 21.922], [7.314, 4.547, 19.967], [2.133, 8.63, 18.233], [0.314, 2.023, 20.158], [9.066, 9.758, 21.901], [2.062, 6.954, 21.966], [1.157, 1.924, 10.648], [3.814, 7.269, 20.151], [0.312, 7.268, 20.15], [9.064, 8.384, 20.433], [2.029, 5.928, 18.119], [9.071, 3.414, 18.36], [2.065, 3.137, 20.453], [9.064, 1.697, 21.975], [7.313, 7.268, 20.15], [7.315, 2.023, 20.159], [2.397, 3.314, 14.702], [5.345, 2.132, 14.511], [0.278, 4.779, 17.808], [5.566, 1.698, 21.976], [2.064, 9.76, 21.902], [1.953, 3.415, 18.214], [9.11, 8.646, 18.253], [3.809, 9.794, 19.948], [3.348, 0.61, 15.791], [9.687, 4.738, 14.212], [7.798, 9.469, 12.331], [3.815, 9.803, 14.675], [2.473, 8.824, 13.985], [3.847, 6.657, 13.194], [7.295, 8.363, 16.47], [4.001, 2.963, 13.859], [7.507, 0.788, 16.274]]}, "structure_after_r2SCAN": {"cell_angstrom": [10.5, 10.5, 27.0], "elements": "Si O O O O Si O Si O O O O O O O O Si O O O O Si Si O Si Si Si Si O O O O O O O O O Si O O O Si Si O O O Si O Si Si Si Si O O Si O O O O O O O Si Si O O Si Si O Si O O O O O O O Hf O O O O O O Hf Hf Hf Hf Hf Hf Hf O O Hf Hf Hf Hf Hf Hf Hf Hf Hf Hf O O O O O Hf O O O Hf O O Hf O O O O O O O O O O O O O Hf O O Hf O O O O O Hf O O O O O O Ca O Al O Ca O Al O", "tags": "000001100110010111111111100010001000000110111110011101001001010011111110221112121112121112222121111112212212211121221112221222122211222211122112111111111", "positions_angstrom": [[9.438, 1.567, 7.16], [3.667, 6.087, 7.32], [10.252, 8.343, 5.54], [7.912, 2.169, 7.313], [0.241, 3.894, 8.442], [0.946, 6.131, 11.882], [5.961, 0.315, 11.183], [0.986, 3.529, 7.068], [6.335, 0.138, 7.075], [6.325, 5.629, 11.395], [5.241, 9.742, 13.522], [3.45, 8.221, 8.843], [4.907, 9.695, 5.183], [0.187, 3.433, 16.158], [9.073, 8.654, 8.039], [0.484, 6.128, 16.024], [1.61, 9.06, 12.561], [9.445, 3.476, 10.319], [6.64, 5.553, 15.97], [0.833, 5.517, 10.382], [2.01, 5.121, 12.698], [6.181, 6.979, 10.543], [9.305, 9.717, 11.614], [1.811, 7.569, 11.849], [10.125, 4.847, 9.544], [6.342, 1.71, 7.43], [2.511, 9.424, 8.253], [1.383, 8.343, 5.743], [2.973, 2.573, 12.425], [2.467, 2.821, 7.191], [5.47, 8.047, 7.123], [5.261, 2.635, 6.614], [2.414, 10.305, 11.885], [9.355, 0.16, 6.38], [1.267, 4.969, 6.394], [10.402, 2.577, 6.304], [9.43, 6.233, 8.78], [3.481, 10.419, 5.595], [10.253, 1.352, 8.554], [1.946, 10.319, 9.428], [5.227, 6.48, 9.352], [2.72, 5.62, 6.073], [6.093, 4.32, 12.315], [10.064, 6.214, 12.584], [6.038, 1.89, 9.022], [5.58, 8.148, 11.519], [1.759, 3.455, 13.046], [7.583, 8.795, 5.795], [6.082, 9.27, 6.26], [5.435, 1.681, 10.499], [6.168, 9.577, 12.206], [8.977, 7.713, 9.314], [2.229, 6.995, 5.31], [3.841, 1.478, 10.274], [9.071, 9.065, 6.451], [2.196, 9.582, 5.024], [7.589, 3.292, 16.203], [1.453, 8.596, 7.349], [3.56, 4.339, 5.407], [7.475, 7.558, 9.85], [3.37, 10.364, 7.235], [9.684, 8.564, 10.503], [4.518, 7.212, 8.132], [3.714, 2.834, 6.094], [9.344, 0.732, 10.969], [0.042, 9.498, 12.686], [10.124, 1.926, 10.121], [7.048, 5.979, 14.444], [5.955, 2.953, 11.445], [2.39, 0.858, 10.622], [0.241, 3.112, 13.037], [3.457, 1.497, 5.164], [0.372, 9.783, 19.805], [3.877, 2.009, 20.014], [3.995, 3.125, 16.505], [0.356, 0.929, 16.17], [5.835, 7.014, 14.226], [7.375, 0.537, 21.394], [5.763, 3.36, 18.155], [7.371, 9.783, 19.807], [8.517, 6.594, 14.675], [5.549, 5.938, 18.048], [7.263, 4.639, 13.467], [5.623, 6.944, 21.825], [7.309, 4.673, 17.728], [3.875, 0.535, 21.393], [9.16, 1.998, 16.671], [7.365, 9.912, 17.662], [2.088, 7.288, 16.532], [2.124, 8.374, 20.29], [9.124, 3.127, 20.31], [9.122, 4.501, 21.779], [2.125, 1.687, 21.829], [9.271, 7.449, 16.361], [5.624, 8.374, 20.29], [0.417, 10.048, 17.698], [2.053, 2.185, 16.362], [5.878, 2.138, 16.272], [5.534, 7.289, 16.506], [3.876, 4.723, 17.707], [3.822, 10.064, 17.661], [7.373, 5.793, 21.404], [3.873, 5.794, 21.404], [4.724, 4.527, 13.158], [9.123, 6.943, 21.825], [5.622, 9.748, 21.757], [5.544, 8.642, 18.139], [2.122, 4.501, 21.778], [5.625, 3.126, 20.31], [3.999, 8.688, 16.036], [9.009, 5.894, 17.625], [2.174, 0.711, 17.94], [0.373, 5.793, 21.403], [3.755, 6.135, 16.091], [3.872, 4.534, 19.825], [0.374, 0.537, 21.393], [9.148, 0.615, 18.096], [5.532, 0.609, 17.608], [0.43, 8.645, 16.205], [0.373, 4.535, 19.823], [5.623, 4.502, 21.778], [7.374, 4.536, 19.824], [2.192, 8.621, 18.094], [0.374, 2.012, 20.014], [9.126, 9.746, 21.758], [2.122, 6.943, 21.823], [1.178, 1.937, 10.61], [3.874, 7.257, 20.008], [0.373, 7.257, 20.006], [9.124, 8.372, 20.29], [2.087, 5.918, 17.989], [9.135, 3.392, 18.22], [2.126, 3.126, 20.31], [9.125, 1.686, 21.832], [7.373, 7.256, 20.007], [7.376, 2.011, 20.015], [2.438, 3.338, 14.602], [5.389, 2.129, 14.392], [0.334, 4.763, 17.671], [5.627, 1.686, 21.832], [2.125, 9.748, 21.758], [2.011, 3.408, 18.07], [9.168, 8.631, 18.116], [3.869, 9.782, 19.805], [3.371, 0.601, 15.668], [9.738, 4.7, 14.126], [7.824, 9.456, 12.3], [3.839, 9.792, 14.575], [2.497, 8.791, 13.923], [3.892, 6.674, 13.115], [7.353, 8.352, 16.343], [4.051, 2.99, 13.78], [7.56, 0.768, 16.139]]}, "run_times": ["melt and quench of 2 cells with the learned potential PET-MAD, 64 runs (153 atoms): 3,004 to 7,152 s each on 4 vCPUs (AMD EPYC).", "r²SCAN relaxation, 128 runs (153 atoms): 80 to 699 s each on 16 vCPUs (AMD EPYC, Intel Xeon).", "HSE06 single point, 4 runs (153 atoms): 375 to 753 s each on 16 vCPUs (AMD EPYC, Intel Xeon)."]}